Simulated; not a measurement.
{"formula": "BiHgO2Cl", "space_group": "P2_1/m", "property": "spin–orbit splittings at the band edges", "method": {"name": "r²SCAN with spin–orbit coupling", "program": "dft", "known_error": "In our tests on 11 semiconductors with no atom heavier than tellurium, r²SCAN's split-off energies were typically 5% under the measured ones (in Carrier and Wei, arXiv:cond-mat/0403409), while its gaps are usually too narrow, and its spin splittings have had only one test against measurement (Sakano et al., arXiv:1205.3005)."}, "notes": ["The bands, and so the gap, were made self-consistent with spin–orbit coupling, with no atom moved.", "The crystal has an inversion, which with time reversal keeps every level twofold, so no band's spins are split.", "Coordinates of k are in the reciprocal axes of the conventional cell.", "The remaining notes are on the crystal's structure and ground state.", "Without spin–orbit coupling, a wide gap in r²SCAN+rVV10 of an oxide of Bi is typically within about 10% of the measured edge of absorption."], "values": {"r²SCAN_gap_without_the_coupling_eV": 2.41, "r²SCAN_gap_with_the_coupling_eV": 2.36, "valence_top_at": "near k = (0.42, 0, 0.33)", "conduction_bottom_at": "zone-boundary point k = (0, 0, 0.5)", "valence_spin_splitting_meV": 0, "valence_spin_splitting_coefficient_α_eV_Å": 0, "conduction_spin_splitting_meV": 0, "conduction_spin_splitting_coefficient_α_eV_Å": 0}, "structure": {"cell": {"a": 6.137, "b": 4.202, "c": 7.578, "beta": 100.66}, "sites": [["Bi", "2e", 0.1889, 0.25, 0.4079], ["Hg", "2e", 0.1742, 0.25, 0.9137], ["O", "2e", 0.9436, 0.25, 0.582], ["O", "2e", 0.9877, 0.25, 0.1482], ["Cl", "2e", 0.5387, 0.25, 0.8082]], "relaxed_in": "r²SCAN+rVV10", "starting_structure": "a calculated one, made by putting other elements into a structure from the Materials Project or the Crystallography Open Database and relaxing it with the learned potential PET-OMat"}, "ground_state": {"method": "r²SCAN+rVV10", "program": "dft", "energy_above_hull_meV_per_atom": 34, "magnetic_order": "none"}, "notes_on_the_results": {"notes": ["Without the coupling, neither edge is a threefold level that lies clear of the other bands, so no split-off energy is given."]}, "run_times": {"this_property": ["r²SCAN single point, 2 runs (10 atoms): 8 s (48 k-points) and 22 s (180 k-points) on 4 vCPUs (Intel Xeon).", "r²SCAN single point with band energies (10 atoms, 48 k-points, bands at 122 k-points): 10 s on 16 vCPUs (Intel Xeon).", "r²SCAN single point with band energies (10 atoms, 48 k-points, bands at 57 k-points): 17 s on 4 vCPUs (Intel Xeon).", "r²SCAN+SOC single point with band energies (10 atoms, 48 k-points, with a search for the band edges over many further k-points): 14 s on 16 vCPUs (Intel Xeon).", "Together these used 9.5 vCPU-minutes."]}}